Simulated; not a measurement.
{"formula": "C16H30Al2N2O2", "space_group": "P-1", "property": "band gap under pressure", "method": {"name": "r²SCAN+rVV10, from cells of slightly less and more volume with the shape and atoms relaxed, at 0 K", "program": "dft", "known_error": "In our tests of r²SCAN on nine mostly stiff crystals without moments, the gap's dE/d ln V was on average 1.0 eV from the measured one and its dE/dP 7 meV per GPa, though a soft crystal's error per GPa can be many times that."}, "notes": ["Its molecules, chains or layers are only weakly bound to one another, so the modulus, and any slope per GPa, is rough.", "The remaining notes are on the crystal's structure and ground state.", "In a crystal of molecules, the gap in r²SCAN+rVV10 was typically 35 to 45% narrower than by G₀W₀ in our tests."], "caution": "Some of these results are doubtful; see the notes after them.", "values": {"gap_slope_with_pressure_meV_per_GPa": -42.3, "gap_slope_with_log_volume_eV": 0.48, "least_direct_gap_slope_with_log_volume_eV": 0.52, "hydrostatic_bulk_modulus_GPa": 11.4}, "structure": {"cell": {"a": 5.637, "b": 8.348, "c": 10.632, "alpha": 67.82, "beta": 80.47, "gamma": 72.55}, "sites": [["N", "2i", 0.128, 0.4364, 0.1698], ["H", "2i", -0.0118, 0.1151, 0.2451], ["H", "2i", 0.09, 0.1664, 0.6599], ["H", "2i", 0.1631, 0.6163, 0.9], ["H", "2i", 0.1682, 0.3725, 0.6007], ["H", "2i", 0.1693, 0.9065, 0.9766], ["H", "2i", 0.1344, 0.6828, 0.5829], ["H", "2i", 0.1947, 0.392, 0.9235], ["H", "2i", 0.1838, 0.1438, 0.0961], ["H", "2i", 0.2176, 0.8907, 0.5075], ["H", "2i", 0.281, 0.2059, 0.754], ["H", "2i", 0.3053, -0.0082, 0.2526], ["H", "2i", 0.3652, 0.7068, 0.4501], ["H", "2i", 0.4219, 0.7233, 0.974], ["H", "2i", 0.4327, 0.8576, 0.0651], ["H", "2i", 0.4817, 0.9292, 0.6349], ["Al", "2i", 0.1786, 0.6327, 0.206], ["C", "2i", 0.0591, 0.5154, 0.9272], ["C", "2i", 0.1177, 0.269, 0.6925], ["C", "2i", 0.1782, 0.121, 0.2043], ["C", "2i", 0.2447, 0.2667, 0.2296], ["C", "2i", 0.3096, 0.7959, 0.0396], ["C", "2i", 0.2878, 0.7456, 0.5389], ["C", "2i", 0.4318, 0.2128, 0.3225], ["C", "2i", 0.485, 0.6739, 0.6384], ["O", "2i", 0.4305, 0.4989, 0.3171]], "relaxed_in": "r²SCAN+rVV10", "starting_structure": "a measured one from the Crystallography Open Database"}, "ground_state": {"method": "r²SCAN+rVV10", "program": "dft", "energy_above_hull_meV_per_atom": 193, "band_gap_eV": 2.8, "magnetic_order": "none"}, "notes_on_the_results": {"notes": ["With 2% less and more volume (steps of 0.02 in ln V), and the shape and atoms relaxed, the pressure changes by +0.25 and −0.21 GPa, which is a bulk modulus of 11.4 GPa. Each 1% of volume changes a by 0.43%, b by 0.35% and c by 0.20%, and the angles too.", "The r²SCAN+rVV10 gap changes by −10 meV when squeezed and by +9 meV when stretched, so dE/d ln V is 0.48 eV and dE/dP is −42.3 meV per GPa.", "The least direct gap changes by −11 meV when squeezed and by +10 meV when stretched, so its dE/d ln V is 0.52 eV and its dE/dP is −45.5 meV per GPa.", "A slope of under 1 eV in the volume is within the method's error, so even its sign is unsure.", "The remaining notes are on the crystal's structure and ground state.", "Its volume ends 7% smaller than in the measured structure from which it began. The calculation leaves out thermal and zero-point expansion."]}, "run_times": {"this_property": ["r²SCAN+rVV10 relaxation in a fixed cell, 11 runs (52 atoms, 112 k-points): from 20 s (1 step) to 1.9 min (11 steps) on 16 vCPUs, summing to 9.2 min.", "r²SCAN+rVV10 single point with band energies, 3 runs (52 atoms, 24 k-points): from 10 s (bands at 77 k-points) to 13 s (bands at 68 k-points) on 16 vCPUs (AMD EPYC), summing to 34 s.", "Together these used 2.6 vCPU-hours."]}}